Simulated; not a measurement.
{"material": "amorphous Al₇₉La₁₄B₇ oxynitride with 10% N", "family": "silicate glasses and oxynitrides", "design": {"base": "Al", "second": "La", "second_percent": 14, "third": "B", "third_percent": 7, "fourth": null, "fourth_percent": 0, "nitrogen": 10}, "nominal_atomic_percent": {"Al": 32.53, "B": 2.88, "La": 5.76, "N": 5.88, "O": 52.94}, "method": "One cell of this glass, which learned potentials quenched from the melt and DFT then relaxed. One cell's values scatter about the glass's. Springs kept the hot anions from pairing. So fast a quench leaves more disorder than a real glass has, and the composition may really crystallise or unmix. VASP then calculated the cells in r²SCAN+rVV10 at one k-point, without spin. A learned potential proposes how the ions follow a strain or a field, and directions in which it slides are pinned. That can leave one cell's modulus a fifth too high. The moduli are Voigt's averages, an upper bound. Neighbours are counted within 1.32 times the cation's usual distance to its three nearest anions, and their means are over the cations. The mean bond length averages each kind of bond's median. The formation energy is from the elements' crystals and molecules, with no correction. The electrons' responses are plain r²SCAN's. The spectrum is of independent electrons on a finer mesh, with the empty bands raised by HSE06's shift. Tauc's line is fitted where α is 30,000 to 200,000 per cm, and no gap is given where it ends well below the cells' lowest transitions. The index is at 633 nm, from ε∞ in a finite field, with that spectrum's dispersion.", "check_against_measurements": {"summary": "Against measurements on dense films and bulk glasses of oxides and oxynitrides, this method's mean error, and its root-mean-square error in a change, were: density 1% low and 5% (45 cases); Young's modulus 18% low and 21% (29 cases); index 1% high and 3% (34 cases); dielectric constant κ 3% low and 37% (76 cases); Tauc gap 13% low and 23% (31 cases, and 1 with no value). Over amorphous materials of all sorts, they were 1% high and 2% for 50 bond lengths, and 1% high and 13% for 53 coordination numbers. No formation energy or thermal conductivity was compared.", "properties": {"density": {"bar": "met", "least_change_taken_as_resolved": "12%"}, "Young's modulus": {"bar": "missed, with an error in a change of 21% (23% among films), against a bar of 11% and 64% for predicting no change", "least_change_taken_as_resolved": "26%"}, "refractive index": {"bar": "missed, with an error in a change of 4.1% among films, against a bar of 3.5% and 19% for predicting no change", "least_change_taken_as_resolved": "7%"}, "dielectric constant κ": {"bar": "missed, with an error in a change of 37% (45% among films), against a bar of 15% and 90% for predicting no change", "least_change_taken_as_resolved": "45%"}, "Tauc gap": {"bar": "missed, with an error in a change of 23%, against a bar of 9% and 39% for predicting no change", "least_change_taken_as_resolved": "26%"}, "mean bond length": {"bar": "missed, with an error in a change of 2.7% among films, against a bar of 2% and 22% for predicting no change", "least_change_taken_as_resolved": "4%"}, "mean coordination number": {"bar": "missed, with an error in a change of 13% (15% among films), against a bar of 10% and 69% for predicting no change", "least_change_taken_as_resolved": "17%"}}}, "caution": "Some of these results are doubtful; see the notes after them.", "atoms_in_the_cell": {"Al": 33, "B": 3, "La": 6, "N": 6, "O": 54}, "density_g_per_cm3": 3.604, "youngs_modulus_gpa": 117.193, "mean_coordination": 4.595, "mean_bond_length_angstrom": 1.956, "formation_energy_ev_per_atom": -3.053, "static_dielectric_constant": 10.348, "refractive_index": 1.76, "tauc_gap_ev": 5.709, "bulk_modulus_gpa": 94.11, "shear_modulus_gpa": 45.337, "electronic_dielectric_constant": 3.04, "hse06_gap_between_levels_at_gamma_ev": 4.624, "failures": [], "structure_from_the_learned_potential": {"cubic_cell_side_angstrom": 10.757, "positions_angstrom": {"Al": [[0.643, 8.631, 1.125], [1.273, 0.952, 1.115], [2.292, 7.903, 6.072], [6.602, 8.08, 0.428], [3.004, 10.73, 5.26], [8.857, 5.942, 6.401], [3.58, 5.089, 9.922], [6.16, 1.455, 9.774], [4.903, 3.543, 1.116], [8.084, 4.538, 2.2], [1.094, 3.562, 3.27], [6.495, 6.104, 4.423], [2.146, 8.405, 9.15], [6.047, 3.873, 8.859], [5.906, 8.873, 2.74], [8.192, 10.569, 1.152], [1.318, 0.373, 7.618], [9.239, 3.778, 8.498], [8.234, 5.649, 10.283], [4.37, 3.569, 3.908], [1.25, 2.825, 9.36], [3.83, 0.766, 2.432], [7.79, 1.49, 7.31], [5.754, 5.909, 1.633], [3.571, 10.491, 10.049], [6.255, 9.683, 8.493], [3.585, 7.362, 0.535], [4.892, 2.296, 6.577], [9.876, 0.832, 9.531], [5.402, 9.142, 5.489], [8.725, 7.667, 2.549], [4.329, 5.389, 6.91], [8.954, 3.564, 5.08]], "B": [[10.6, 7.41, 4.874], [8.002, 10.091, 5.422], [6.48, 7.259, 6.954]], "La": [[10.702, 0.395, 3.96], [0.499, 5.762, 0.21], [6.834, 1.53, 3.522], [1.382, 4.159, 6.456], [9.458, 8.675, 8.667], [2.766, 6.304, 3.319]], "N": [[5.099, 7.719, 1.562], [6.228, 2.31, 7.924], [4.499, 2.45, 2.471], [7.543, 8.912, 1.81], [6.724, 10.346, 5.185], [4.123, 5.297, 0.902]], "O": [[1.43, 2.159, 7.751], [5.957, 7.89, 4.302], [1.173, 7.798, 4.653], [0.643, 10.223, 1.781], [10.077, 7.531, 1.467], [1.016, 5.093, 2.454], [2.547, 3.73, 9.95], [1.538, 8.174, 7.559], [0.939, 2.121, 2.347], [0.7, 8.439, 10.141], [2.62, 0.404, 3.635], [9.261, 10.334, 10.536], [7.692, 4.479, 9.073], [8.351, 2.037, 5.737], [6.833, 6.361, 0.193], [9.243, 9.953, 5.608], [5.344, 2.985, 10.255], [8.933, 2.068, 8.656], [9.466, 6.482, 9.421], [3.61, 9.003, 5.434], [7.031, 0.963, 0.437], [4.162, 0.758, 6.258], [2.38, 10.379, 8.805], [0.053, 4.088, 9.152], [5.77, 8.46, 7.176], [9.453, 4.318, 6.847], [3.036, 0.574, 0.77], [10.501, 10.694, 8.19], [2.1, 7.614, 1.515], [3.633, 8.755, 10.179], [2.989, 6.245, 6.151], [6.469, 4.202, 1.642], [3.786, 3.732, 6.771], [9.092, 4.819, 0.82], [9.561, 7.739, 4.085], [2.658, 6.589, 9.746], [7.807, 7.166, 7.153], [6.984, 8.639, 9.619], [7.59, 10.62, 7.948], [2.625, 3.933, 4.209], [0.028, 3.367, 4.718], [8.47, 3.374, 3.383], [7.519, 6.228, 2.801], [5.064, 5.298, 3.673], [4.859, 5.2, 8.632], [5.145, 0.059, 9.34], [8.795, 0.508, 2.661], [5.518, 2.887, 5.036], [10.409, 6.613, 5.99], [5.154, 10.436, 2.842], [5.792, 6.231, 6.307], [7.898, 5.217, 5.149], [0.53, 1.565, 10.374], [1.408, 10.736, 5.936]]}}, "structure_relaxed_by_dft": {"cubic_cell_side_angstrom": 10.76, "positions_angstrom": {"Al": [[0.638, 8.629, 1.12], [1.265, 0.949, 1.116], [2.291, 7.904, 6.078], [6.594, 8.087, 0.43], [3.005, 10.727, 5.265], [8.861, 5.948, 6.413], [3.588, 5.09, 9.93], [6.158, 1.461, 9.786], [4.904, 3.553, 1.123], [8.092, 4.537, 2.193], [1.097, 3.562, 3.273], [6.495, 6.105, 4.426], [2.157, 8.411, 9.16], [6.053, 3.876, 8.862], [5.911, 8.877, 2.75], [8.198, 10.571, 1.152], [1.325, 0.368, 7.626], [9.246, 3.782, 8.496], [8.237, 5.659, 10.272], [4.366, 3.568, 3.924], [1.26, 2.824, 9.369], [3.825, 0.771, 2.431], [7.793, 1.487, 7.315], [5.774, 5.915, 1.64], [3.577, 10.5, 10.057], [6.262, 9.689, 8.499], [3.599, 7.353, 0.534], [4.891, 2.295, 6.588], [9.875, 0.837, 9.536], [5.402, 9.138, 5.493], [8.719, 7.666, 2.537], [4.324, 5.394, 6.918], [8.958, 3.566, 5.087]], "B": [[10.602, 7.423, 4.867], [7.999, 10.084, 5.412], [6.476, 7.262, 6.966]], "La": [[10.713, 0.39, 3.966], [0.503, 5.765, 0.197], [6.838, 1.537, 3.5], [1.384, 4.144, 6.459], [9.471, 8.685, 8.661], [2.775, 6.314, 3.31]], "N": [[5.101, 7.716, 1.575], [6.224, 2.307, 7.933], [4.487, 2.46, 2.475], [7.542, 8.917, 1.809], [6.721, 10.338, 5.162], [4.139, 5.312, 0.902]], "O": [[1.445, 2.153, 7.761], [5.962, 7.884, 4.309], [1.18, 7.802, 4.654], [0.643, 10.218, 1.787], [10.066, 7.532, 1.443], [1.03, 5.092, 2.446], [2.54, 3.743, 9.975], [1.548, 8.19, 7.567], [0.936, 2.122, 2.346], [0.702, 8.439, 10.14], [2.623, 0.404, 3.642], [9.269, 10.341, 10.545], [7.699, 4.48, 9.068], [8.356, 2.035, 5.742], [6.842, 6.369, 0.195], [9.245, 9.946, 5.605], [5.355, 2.995, 10.264], [8.937, 2.071, 8.658], [9.471, 6.473, 9.389], [3.609, 8.996, 5.429], [7.026, 0.963, 0.453], [4.155, 0.758, 6.266], [2.383, 10.385, 8.817], [0.063, 4.084, 9.141], [5.766, 8.468, 7.187], [9.456, 4.317, 6.839], [3.025, 0.58, 0.771], [10.509, 10.707, 8.197], [2.096, 7.61, 1.505], [3.63, 8.766, 10.204], [2.979, 6.246, 6.161], [6.473, 4.203, 1.648], [3.787, 3.733, 6.78], [9.091, 4.82, 0.804], [9.573, 7.749, 4.061], [2.674, 6.595, 9.742], [7.808, 7.178, 7.157], [6.988, 8.64, 9.625], [7.597, 10.62, 7.945], [2.619, 3.932, 4.216], [0.026, 3.366, 4.717], [8.475, 3.382, 3.388], [7.518, 6.227, 2.797], [5.062, 5.292, 3.688], [4.86, 5.197, 8.637], [5.154, 0.058, 9.351], [8.8, 0.504, 2.667], [5.52, 2.88, 5.044], [10.404, 6.632, 5.993], [5.148, 10.438, 2.821], [5.788, 6.231, 6.32], [7.898, 5.223, 5.157], [0.527, 1.57, 10.38], [1.409, 10.73, 5.942]]}}, "notes_on_the_results": {"known_limit": "Over the 6 cells of amorphous Al₇₉La₁₄B₇ oxynitride with 10% N, 2 of the 18 B atoms have only two neighbours. The learned potential's fast quench often leaves such atoms, so boron's coordination here, and the properties that depend on it, needn't be a real glass's."}, "run_times": ["melt and quench on the learned potential PET-MAD-S 1.6, 6 runs (102 atoms): 3,158 to 4,599 s each on 4 vCPUs (AMD EPYC, Intel Xeon).", "r²SCAN+rVV10 relaxation in VASP, 6 runs (102 atoms): 250 to 447 s each on 16 vCPUs (AMD EPYC, Intel Xeon).", "r²SCAN response to a field in VASP, 4 runs (102 atoms): 740 to 1,216 s each on 16 vCPUs (Intel Xeon).", "r²SCAN+rVV10 force constants in VASP, 4 runs (102 atoms): 528 to 970 s each on 16 vCPUs (AMD EPYC, Intel Xeon).", "r²SCAN+rVV10 elastic constants in VASP, 6 runs (102 atoms): 748 to 1,933 s each on 16 vCPUs (AMD EPYC, Intel Xeon).", "HSE06 levels in VASP, 4 runs (102 atoms): 116 to 225 s each on 16 vCPUs (AMD EPYC, Intel Xeon).", "r²SCAN optical spectrum in VASP, 4 runs (102 atoms): 489 to 826 s each on 16 vCPUs (AMD EPYC, Intel Xeon)."]}